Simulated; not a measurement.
{"title": "Cl* + H* → HCl(g), at the two atoms of one dimer (Ga–Cl and P–H) on GaP(001)-2×4 with mixed dimers", "sort": "recombinative desorption", "process": "epitaxy on GaP from the vapour, or its doping, pretreatment or contamination", "equation": "Cl* + H* → HCl(g)", "surface": "GaP(001)-2×4 with mixed dimers: one Ga–P dimer on a whole layer of paired Ga atoms. It is clean but for the reacting site. The site is the two atoms of one dimer (Ga and P), of which the first bears Cl and the second H. In the equation, * marks a group on the surface.", "series": [{"series": "recombinative desorption, as the reaction changes (crystal: GaP; face: (001)-2×4 with mixed dimers; cover of the other sites: none; site: the two atoms of one dimer)", "what_changes": "the reaction", "here": "Cl* + H* → HCl(g), at the two atoms of one dimer (Ga–Cl and P–H)"}, {"series": "recombinative desorption, as the crystal changes (reaction: Cl* + H* → HCl(g); face: (001)-2×4 with mixed dimers; cover of the other sites: none; site: the two atoms of one dimer)", "what_changes": "the crystal", "here": "GaP, at the two atoms of one dimer (Ga–Cl and P–H)"}, {"series": "recombinative desorption, as the face changes (reaction: Cl* + H* → HCl(g); crystal: GaP; cover of the other sites: none)", "what_changes": "the face", "here": "(001)-2×4 with mixed dimers, at the two atoms of one dimer (Ga–Cl and P–H)"}], "method": {"slab": "The slab has 7 atomic layers, and was built at the bulk's r²SCAN+rVV10 lattice constants. Its lowest two layers are held, as is the underside's ending of H on three dangling bonds in four. The top's reconstruction and cover were chosen, and weren't tested against others. For this record DFT relaxed all but the 56 held atoms of the slab's 126 (Ga₅₀P₅₀H₂₅Cl), in a periodic cell of 15.38 by 15.38 Å at 90° (2.36 nm²) that is 25 Å high. Any DFT that went into making the slab beforehand, as for its lattice constants, was done in our DFT code, another plane-wave PAW code.", "dft": "Plane-wave PAW DFT in VASP 6.6.1, with a cutoff of 500 eV, the single k-point (0.25, 0.25), Gaussian smearing of 0.02 eV and a dipole correction. Each gas is one molecule in a box, at the same cutoff. The PAW datasets are VASP's Cl_h, Ga_d, H_GW and P_h, whose projectors are applied in real space on slabs. Structures were converged on r²SCAN+rVV10's own forces, to 0.03 eV/Å unless a doubt says otherwise, by our optimiser, in which a learned potential only chooses the next point. Each energy is then a single point from a fresh start, with its total moment held at a whole number. Where a closed shell on a slab had orbitals that polarise easily, or a narrow gap, a start with opposed moments was tried too, and a triplet if that won, if the gap was narrow or, in r²SCAN+rVV10, if one atom had filled and empty levels close together. A molecule with a small gap was tried at other total moments. Other methods began from r²SCAN+rVV10's moments, and on a slab kept an open shell's total. The lowest state is given, and that search can miss a lower one. The values in HSE06-D3(BJ), rev-vdW-DF2 and RPBE are such single points on r²SCAN+rVV10's structures, and not those methods' own minima or saddles. RPBE has no dispersion term, so can put a state that dispersion binds, as it does a large adsorbed molecule, far too high. Short launches in RPBE start each run, seed its spins, and print the charges of r²SCAN+rVV10's orbitals, which they then hold still. Their energies and forces, of which VASP can warn, aren't used.", "search": "Paths were searched with the potential PET-MAD (PET-MAD-S 1.6, learned from r²SCAN without spin), with D3(BJ) added. From 1 choice of reacting atoms it relaxed 80 poses with the bonds half made, tried to climb from 1 of them to saddles, and drove the bonds from 10 other starts, and found 10 paths, repeats included. One of the lowest paths was then tried in DFT. A lower path, or another reaction altogether, may exist.", "zero_point_terms": "They are harmonic, from the vibrations of 8 atoms at and around the reacting bonds, with all the others held. Each is for r²SCAN+rVV10's own states, and needn't suit a method whose value is between others. DFT's are from central differences of 0.03 Å, which soften the turning of an X–H, so that a free H₂'s or HF's reads up to about 200i cm⁻¹. "}, "known_errors": ["This sort of step missed our check against measurements. Against 6 measured barriers to the desorption of H₂ from Si, Ge and diamond, and of HCl and HBr from Ge, with zero-point terms added and the lowest of our mechanisms for each, r²SCAN+rVV10 was off by 0.33 eV on average (15% of their mean size), and too high in 4. On the same structures the error was 0.34 eV (15%) in HSE06-D3(BJ), 0.43 eV (19%) in rev-vdW-DF2, 0.49 eV (21%) in RPBE. Of 8 differences over 0.3 eV between those cases, r²SCAN+rVV10 had the right sign in 8, and was off by 0.63 eV (39%) on average. Most of the references rest on desorption peaks with an assumed prefactor, and are uncertain by about 15%. The largest misses, on diamond, are each for one mechanism. These checks, and any counts of repeated searches, are from calculations in our DFT code, another code. On our DFT code's structures for 81 cases, VASP's barriers and energies differed from that code's by a mean 0.016 eV in r²SCAN+rVV10 (1.4% of their mean size), by 0.009 eV or less in HSE06-D3(BJ) and RPBE (under 1%), and by 0.031 eV in rev-vdW-DF2 (3%). In the 38 quickest of 64 cases that were repeated whole, r²SCAN+rVV10's values differed by a median 0.013 eV (1%). But three of those searches ended with another path or site, and had values up to fourfold, or 1.5 eV, apart.", "In 94 random steps of this kind, a second search with two to four times the tries found a path more than 0.1 eV lower, or one with no barrier, in 6, where barriers averaged 1.0 eV. Six slower ones hadn't ended, and neither search can find a mechanism that wasn't among its routes.", "In our DFT code, a finer k-mesh moved barriers and reaction energies by under 0.01 eV on average (under 1%), and by 0.17 eV at most.", "Energies are electronic ones, extrapolated to no smearing, with no zero-point, thermal or entropy terms and no spin–orbit coupling. They hold for this slab and coverage, and the slab's size wasn't varied for this case."], "reacting_bonds": {"site_and_mechanism": "the two groups join and leave", "bonds_to_form": ["Cl126–H125"], "bonds_to_break": ["P3–H125"], "bonds_free_to_break_or_stay": ["Ga2–Cl126"]}, "outcome": "No saddle was found. The atoms were dragged into the product's bonding, and fell out of it when they were let go. So as far as it was followed, the step needs only the rise to the products apart. The rest of the way to the gas wasn't calculated.", "values": [{"quantity": "rise with no saddle", "definition": "The energy of the products apart less that of the surface before the step. r²SCAN+rVV10 found no saddle on the way. The other methods didn't test for one.", "eV": {"r²SCAN+rVV10": 1.71, "HSE06-D3(BJ)": 1.71, "rev-vdW-DF2": 1.52, "RPBE": 1.24}, "agreement": "The slab's 3 methods with dispersion span 0.19 eV, or 11% of r²SCAN+rVV10's value.", "zero_point_term_to_add_eV": {"r²SCAN+rVV10": -0.06}}, {"quantity": "reaction energy", "definition": "The energy of the products apart less that of the surface before the step. It's negative where the step releases energy. The surface after is the lowest of 2 relaxed forms.", "eV": {"r²SCAN+rVV10": 1.71, "HSE06-D3(BJ)": 1.71, "rev-vdW-DF2": 1.52, "RPBE": 1.24}, "agreement": "The slab's 3 methods with dispersion agree on the sign, and span 0.19 eV, or 11% of r²SCAN+rVV10's value. RPBE, without dispersion, has the same sign as r²SCAN+rVV10.", "zero_point_term_to_add_eV": {"r²SCAN+rVV10": -0.06}}], "notes": ["HSE06-D3(BJ)'s exact exchange is on VASP's coarser grid (PRECFOCK = Fast). "], "states": {"about": "All of these are r²SCAN+rVV10's, unless a key names another method. An atom's number is its place in the cell, and a bonded neighbour is any atom within about 1.3 times the sum of the covalent radii, which at a saddle can be a mere contact. Energies count from the surface before the step, with any arriving gas far away. Stiff vibrations are the harmonic ones above 1300 cm⁻¹, of the atoms around the reacting bonds alone. A slab's gap and edges are those of the whole thin slab at its k-points, surface states and underside included, so they aren't the material's own. Those points omit Γ, so they can overstate even the slab's gap, and serve only to compare states. Where a molecule has no bound empty level, its LUMO is a state of its box. The dipole is the whole cell's, and is positive where its positive end is on top. Bader's charges are from VASP's smooth valence density, in basins that critic2 found, and in tests lay up to 0.23 e from those of our DFT code (about 6% of Si's, and 10% of H's). ", "in_order": [{"state": "the surface before the step", "is": "a minimum", "energy_eV": 0.0, "lengths_Å": {"Cl126–H125": 3.6, "P3–H125": 1.41, "Ga2–Cl126": 2.19}, "stiff_vibrations_per_cm": [2404], "bonded_neighbours_Å": {"Ga2": "Cl126 2.19, Ga11 2.52, Ga10 2.52, P3 2.52", "P3": "H125 1.41, Ga15 2.42, Ga14 2.42, Ga2 2.52", "H125": "P3 1.41", "Cl126": "Ga2 2.19"}, "bader_charges_e": {"Ga2": 0.7, "P3": -0.12, "H125": -0.41, "Cl126": -0.63}, "gap_eV": {"r²SCAN+rVV10": 1.47, "HSE06-D3(BJ)": 1.93}, "band_edges_from_the_vacuum_eV": {"r²SCAN+rVV10": {"highest_filled": -5.22, "lowest_empty": -3.76}, "HSE06-D3(BJ)": {"highest_filled": -5.4, "lowest_empty": -3.47}}, "dipole_e_Å": -0.71}, {"state": "the path's start", "is": "a minimum", "energy_eV": 0.0, "lengths_Å": {"Cl126–H125": 3.6, "P3–H125": 1.41, "Ga2–Cl126": 2.19}}, {"state": "the path's end", "is": "no minimum, but the point to which the atoms were dragged", "energy_eV": 1.54, "lengths_Å": {"Cl126–H125": 1.28, "P3–H125": 3.22, "Ga2–Cl126": 4.13}}, {"state": "the surface after the step", "is": "a minimum", "bonded_neighbours_Å": {"Ga2": "P3 2.38, Ga11 2.51, Ga10 2.51", "P3": "Ga2 2.38, Ga15 2.39, Ga14 2.39"}, "bader_charges_e": {"Ga2": 0.41, "P3": -0.76}, "gap_eV": {"r²SCAN+rVV10": 1.48, "HSE06-D3(BJ)": 1.93}, "band_edges_from_the_vacuum_eV": {"r²SCAN+rVV10": {"highest_filled": -4.89, "lowest_empty": -3.42}, "HSE06-D3(BJ)": {"highest_filled": -5.05, "lowest_empty": -3.12}}, "dipole_e_Å": -0.29}, {"state": "the leaving gas", "is": "a molecule of HCl", "lengths_Å": {"Cl126–H125": 1.28}, "stiff_vibrations_per_cm": [2975], "bonded_neighbours_Å": {"H125": "Cl126 1.28", "Cl126": "H125 1.28"}, "bader_charges_e": {"H125": 0.3, "Cl126": -0.3}, "homo_lumo_gap_eV": {"r²SCAN+rVV10": 7.8, "HSE06-D3(BJ)": 8.31}}]}, "structures": {"about": "Positions in Å of the reacting groups and the atoms that hold them, with the vacuum along +z. The slab is periodic in its plane, so two bonded atoms may be printed a cell apart. The minima and saddles are r²SCAN+rVV10's.", "the path's start": "Ga2 7.75 6.47 15.17; P3 7.75 8.97 14.86; Ga10 5.72 5.82 13.83; Ga11 9.78 5.84 13.82; Ga14 5.78 9.56 13.57; Ga15 9.71 9.54 13.56; H125 7.76 9.63 16.11; Cl126 7.76 6.25 17.35", "the surface after the step": "Ga2 7.75 6.78 14.73; P3 7.75 9.13 15.12; Ga10 5.63 5.81 13.81; Ga11 9.88 5.84 13.80; Ga14 5.93 9.54 13.62; Ga15 9.56 9.52 13.61"}, "run_times": ["relaxations with the learned potential PET-MAD and D3(BJ) (126 atoms): 53 s on 8 vCPUs (AMD EPYC).", "search for the step's paths with the learned potential PET-MAD and D3(BJ) (126 atoms): 314 s on 16 vCPUs (Intel Xeon).", "r²SCAN+rVV10 relaxation in VASP, with the learned potential PET-MAD choosing the steps, 3 runs (124 to 126 atoms): 1,504 to 13,747 s each on 32 vCPUs (AMD EPYC, Intel Xeon).", "r²SCAN+rVV10 single point in VASP, after a rough start in RPBE, 6 runs (124 to 126 atoms): 563 to 2,436 s each on 32 vCPUs (AMD EPYC, Intel Xeon).", "r²SCAN+rVV10 search for saddles and their ends in VASP, with the learned potential PET-MAD choosing the steps (126 atoms): 26,698 s on 32 vCPUs (AMD EPYC).", "r²SCAN+rVV10 relaxation of a molecule in VASP, with the learned potential PET-MAD choosing the steps (2 atoms): 64 s on 8 vCPUs (Intel Xeon).", "r²SCAN+rVV10 single point of a molecule in VASP, after a rough start in RPBE (2 atoms): 90 s on 8 vCPUs (Intel Xeon).", "rev-vdW-DF2 single point of a molecule in VASP, after a rough start in RPBE (2 atoms): 31 s on 8 vCPUs (Intel Xeon).", "RPBE single point of a molecule in VASP, after a rough start in RPBE (2 atoms): 19 s on 8 vCPUs (Intel Xeon).", "HSE06-D3(BJ) single point of a molecule in VASP, after a rough start in RPBE (2 atoms): 26 s on 8 vCPUs (Intel Xeon).", "rev-vdW-DF2 single point in VASP, after a rough start in RPBE, 2 runs (124 to 126 atoms): 560 to 1,217 s each on 16 vCPUs (AMD EPYC, Intel Xeon).", "RPBE single point in VASP, after a rough start in RPBE, 2 runs (124 to 126 atoms): 609 to 731 s each on 16 vCPUs (AMD EPYC, Intel Xeon).", "HSE06-D3(BJ) single point in VASP, after a rough start in RPBE, 2 runs (124 to 126 atoms): 4,204 to 6,553 s each on 32 vCPUs (AMD EPYC).", "r²SCAN+rVV10 force constants by finite differences in VASP, 2 runs (124 to 126 atoms): 17,298 to 18,913 s each on 32 vCPUs (AMD EPYC).", "r²SCAN+rVV10 force constants by finite differences in VASP (2 atoms): 274 s on 8 vCPUs (Intel Xeon)."]}